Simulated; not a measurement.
{"formula": "LaRhC2", "space_group": "Amm2", "property": "electric field gradients and quadrupole couplings", "method": {"name": "r²SCAN", "program": "dft", "known_error": "In our tests on 74 crystals, 83 quadrupole couplings of various elements lay typically 10% from the measured ones, and within 25% four times in five, though small ones can be far off."}, "notes": ["The gradients are for atoms at rest. Vzz is the tensor's principal value of largest size. A coupling is the size of eQVzz/h, for the isotope's tabulated quadrupole moment Q (Stone, IAEA, INDC(NDS)-0833, 2021)."], "caution": "Some of these results are doubtful; see the notes after them.", "values": {"sites": {"La": {"Vzz_1e21_V_per_m2": -6.0, "asymmetry": 0.61, "Vzz_axis": "along a", "isotope": "139La", "quadrupole_coupling_size_MHz": 29.9, "highest_NQR_line_MHz": 6.15}, "Rh": {"Vzz_1e21_V_per_m2": 23.0, "asymmetry": 0.04}, "C": {"Vzz_1e21_V_per_m2": -3.8, "asymmetry": 0.54}}}, "structure": {"cell": {"a": 3.827, "b": 4.717, "c": 6.672}, "sites": [["La", "2a", 0, 0, 0], ["Rh", "2b", 0.5, 0, 0.3766], ["C", "4e", 0.5, 0.142, 0.6837]], "relaxed_in": "r²SCAN", "starting_structure": "a calculated one from the Alexandria database"}, "ground_state": {"method": "r²SCAN", "program": "dft", "energy_above_hull_meV_per_atom": 22, "magnetic_order": "none"}, "notes_on_the_results": {"notes": ["At Rh and C, a coarser mesh of k-points may change the gradient by up to a quarter, or by 0.04 × 10²¹ V/m² where it is small.", "The remaining notes are on the crystal's structure and ground state.", "The crystal lies 22 meV per atom above another structure of this formula, one from the Materials Project in space group P4_1."]}, "run_times": {"this_property": ["r²SCAN single point with electric field gradients, 2 runs (4 atoms): 13 s (6,358 k-points) and 21 s (16,128 k-points) on 16 vCPUs (AMD EPYC)."]}}